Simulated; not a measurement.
{"material": "amorphous Ge₂₇Se₅₆Te₁₇", "nominal_atomic_percent": {"Ge": 27.0, "Se": 56.0, "Te": 17.0}, "how_its_cells_were_made": "A learned potential (a NEP) cooled 6 melts of about 100 atoms (starting temperature 1200 K) at 0.7 K/ps, under 0.3 GPa, and another, PET-MAD, annealed them. VASP, in r²SCAN+rVV10 without spin, then relaxed each glass's atoms and volume at 0 K. The melts were cooled under a load, which was chosen to bring six trial glasses near their measured densities. So fast a quench leaves more disorder than a real glass has, and the composition may really crystallise or unmix.", "cell": "Number 6 of 6. One cell's values scatter about the glass's.", "atoms_in_the_cell": {"Ge": 27, "Se": 56, "Te": 17}, "structure": {"method": "A learned potential's quench, last relaxed in r²SCAN+rVV10 by our DFT code.", "cubic_cell_side_angstrom": 14.75, "positions_angstrom": {"Ge": [[10.48, 10.57, 0.92], [11.77, 0.6, 4.52], [6.67, 6.46, 5.92], [8.02, 0.05, 13.59], [4.23, 10.67, 8.29], [13.54, 13.99, 12.35], [0.51, 4.48, 9.33], [3.4, 13.24, 1.11], [7.8, 8.67, 13.5], [2.61, 2.02, 1.33], [0.07, 0.95, 9.44], [4.86, 12.93, 6.23], [10.03, 13.38, 7.02], [10.13, 7.9, 11.69], [10.7, 14.4, 1.87], [3.28, 4.39, 14.24], [13.21, 9.43, 6.76], [8.85, 1.78, 8.6], [10.07, 3.11, 0.25], [10.15, 13.81, 10.53], [11.29, 10.74, 4.86], [4.32, 10.5, 13.69], [12.63, 6.9, 9.07], [0.37, 1.65, 4.29], [14.64, 6.26, 6.08], [6.45, 2.69, 14.18], [2.39, 0.9, 6.62]], "Se": [[6.02, 12.76, 4.17], [0.25, 5.13, 4.03], [13.98, 2.78, 8.2], [14.38, 13.5, 14.51], [12.61, 13.62, 3.08], [10.3, 7.13, 9.46], [8.82, 9.92, 11.76], [5.51, 4.71, 13.46], [3.2, 4.27, 1.88], [13.75, 9.01, 9.01], [11.02, 8.77, 6.15], [9.56, 0.73, 3.65], [0.75, 14.36, 5.48], [7.08, 8.19, 7.5], [11.21, 13.57, 12.63], [0.01, 8.48, 5.24], [10.45, 12.04, 8.94], [1.55, 5.93, 7.72], [10.78, 1.24, 9.9], [8.11, 0.01, 7.16], [5.43, 8.39, 13.61], [8.52, 6.5, 12.78], [6.09, 12.12, 8.11], [13.77, 13.6, 8.93], [9.99, 3.59, 7.57], [2.05, 2.93, 5.38], [13.22, 11.64, 5.94], [4.17, 0.46, 2.24], [2.48, 2.23, 13.72], [8.85, 6.2, 5.01], [8.57, 4.01, 1.87], [0.44, 1.36, 1.95], [5.47, 6.85, 3.88], [6.88, 2.38, 1.77], [13.7, 5.67, 10.74], [9.4, 12.12, 5.09], [12.94, 2.65, 4.47], [5.58, 0.68, 13.4], [11.29, 5.09, 14.42], [9.3, 12.65, 1.06], [2.98, 11.48, 6.4], [2.8, 11.07, 10.16], [11.66, 1.37, 0.51], [8.56, 9.14, 0.96], [11.98, 10.05, 2.67], [5.36, 11.94, 0.6], [13.42, 4.83, 0.61], [11.84, 0.14, 6.81], [2.41, 0.78, 8.99], [5.53, 4.67, 6.9], [12.51, 5.75, 6.98], [14.58, 12.49, 10.85], [11.94, 10.52, 13.75], [4.67, 0.54, 6.19], [8.65, 2.65, 13.1], [14.31, 1.4, 11.73]], "Te": [[1.74, 10.09, 14.12], [6.65, 2.3, 9.94], [4.61, 12.08, 11.62], [12.32, 8.11, 13.17], [9.27, 3.71, 5.12], [2.01, 6.15, 12.9], [6.34, 10.28, 4.18], [7.68, 13.85, 11.12], [2.59, 4.08, 10.73], [2.08, 13.4, 13.54], [3.22, 7.81, 4.68], [6.59, 4.92, 9.24], [1.76, 7.72, 0.69], [3.91, 9.66, 2.69], [4.94, 8.26, 8.85], [2.27, 11.87, 3.09], [13.25, 6.44, 2.63]]}}, "density": {"method": "The volume that VASP's r²SCAN+rVV10 gave after the learned potential's quench.", "known_error": "It was about 4% under the measured density in 32 chalcogenide glasses and films.", "g_per_cm3": 4.43}, "thermal_conductivity": {"method": "Calculated by the harmonic theory of Allen and Feldman, in r²SCAN+rVV10 without spin, by our plane-wave PAW DFT code. That relaxed the cell's atoms again at its volume, to 0.003 eV/Å, and found its force constants by perturbation theory, at 300 eV and Γ. They were interpolated to 4×4×4 wavevectors, with the long-ranged forces of the Born charges. A mode's diffusivity sums its couplings to the others by the heat flux, and we gave that sum's delta function a Gaussian's standard deviation of 0.37 meV, which is four spacings of the lower half of the modes. The modes have Bose–Einstein statistics, and the structure is frozen at every temperature. Anharmonicity, the long free paths of sound waves, any electrons' heat and a film's interfaces are left out.", "known_error": "It usually reads low, and it failed its check on changes. For about 35 chalcogenide glasses and films at room temperature, it gave a median of about 0.75 of the measured value, and 0.6 to 1.15 for eight in ten. Most bulk selenides read about 0.7, as did Ge₂Sb₂Te₅, the best-measured film, while one laboratory's films and two Te-rich glasses mostly read high. It followed the changes among bulk Ge–Ga–Se glasses, but among like tellurides it did worse than assuming none. Other temperatures are unchecked, and many such glasses soften or crystallise below 600 K.", "at_300_k_w_per_m_k": 0.131, "along_x_y_and_z_at_300_k_w_per_m_k": [0.119, 0.133, 0.141], "by_temperature_w_per_m_k": {"100 K": 0.119, "150 K": 0.126, "200 K": 0.129, "250 K": 0.13, "300 K": 0.131, "400 K": 0.132, "500 K": 0.132, "600 K": 0.133}}, "dielectric_response": {"method": "Perturbation theory in r²SCAN+rVV10 by our DFT code, on one shifted k-point, with the ions' part from the harmonic modes at Γ. One soft mode can dominate that part in a cell.", "known_error": "These weren't checked against measurements, and defect levels in a quenched cell's gap can inflate them. In 99 chalcogenide cells the electronic constant was a median 6% above that of a method in VASP, and the static one 9%. In this cell, the program warned that the k-points may be too few for this response.", "electronic_dielectric_constant": 7.52, "static_dielectric_constant": 11.8, "mean_born_charges_e": {"Ge": 2.42, "Se": -1.21, "Te": 0.14}}, "run_times": ["r²SCAN+rVV10 relaxation, perturbation theory with a field and Allen–Feldman sums in our DFT code (100 atoms): 1,290 s on 16 vCPUs (AMD EPYC)."]}